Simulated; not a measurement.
{"formula": "C4H10CaN8O6", "space_group": "P-1", "property": "Bader charges", "method": {"name": "r²SCAN+rVV10, with Bader's analysis of the density", "program": "our DFT code", "known_error": "In our tests on over 100 crystals, our DFT code's and VASP's mean charges of an element differed by 0.01 e in the median, and by about 0.3 e at most, in perchlorates, where our DFT code's match a calculation with all the electrons."}, "notes": ["Sites are numbered by element in the order of the structure's list, and are given only where an element's atoms differ by 0.05 e or more.", "A Bader charge is not an oxidation state: in a salt it's usually smaller, and in an alloy it also counts how the atoms share the space.", "Our own script averages the atoms' charges, and gives any maximum of the density on a bond between two like atoms of a non-metal or metalloid to those atoms.", "The remaining notes are on the crystal's structure and ground state.", "The gap in r²SCAN+rVV10 is typically 20 to 30% too narrow, by our tests."], "structure": {"cell": {"a": 7.362, "b": 7.496, "c": 10.964, "alpha": 76.17, "beta": 88.31, "gamma": 62.94}, "sites": [["Ca", "2i", 0.2003, 0.2352, 0.4563], ["C", "2i", 0.0126, 0.6848, 0.0583], ["C", "2i", 0.1128, 0.261, 0.7578], ["C", "2i", 0.4119, 0.3981, 0.9189], ["C", "2i", 0.4233, 0.6656, 0.2517], ["O", "2i", 0.0035, 0.1214, 0.3504], ["O", "2i", 0.165, 0.5554, 0.5082], ["O", "2i", 0.223, 0.1681, 0.6816], ["O", "2i", 0.2924, 0.7569, 0.3205], ["O", "2i", 0.3807, 0.1319, 0.2775], ["O", "2i", 0.4273, 0.8445, 0.5144], ["N", "2i", 0.0437, 0.5479, 0.262], ["N", "2i", 0.1185, 0.5194, 0.1471], ["N", "2i", 0.1359, 0.1708, 0.8892], ["N", "2i", 0.269, 0.9346, 0.0614], ["N", "2i", 0.288, 0.9805, 0.9457], ["N", "2i", 0.3126, 0.5562, 0.8242], ["N", "2i", 0.4129, 0.5198, 0.7166], ["N", "2i", 0.4207, 0.7477, 0.1222], ["H", "2i", 0.0335, 0.7077, 0.959], ["H", "2i", 0.0896, 0.7784, 0.7227], ["H", "2i", 0.0995, 0.0061, 0.3178], ["H", "2i", 0.2088, 0.6274, 0.4352], ["H", "2i", 0.2478, 0.5428, 0.5816], ["H", "2i", 0.3221, 0.2529, 0.2057], ["H", "2i", 0.3719, 0.3803, 0.0149], ["H", "2i", 0.4054, 0.7543, 0.588], ["H", "2i", 0.3912, 0.8084, 0.4415], ["H", "2i", 0.4734, 0.9496, 0.7286]], "relaxed_in": "r²SCAN+rVV10", "starting_structure": "a measured one from the Crystallography Open Database"}, "values": {"mean_charges_e": {"Ca": 1.68, "C": 1.44, "O": -1.28, "N": -0.64, "H": 0.53}, "charges_of_unlike_sites_e": {"C1": 1.04, "C2": 1.84, "C3": 1.03, "C4": 1.87, "N1": -0.8, "N2": -0.84, "N3": -0.89, "N4": -0.03, "N5": -0.03, "N6": -0.81, "N7": -0.82, "N8": -0.89, "H1": 0.17, "H2": 0.62, "H3": 0.63, "H4": 0.64, "H5": 0.62, "H6": 0.61, "H7": 0.17, "H8": 0.62, "H9": 0.63, "H10": 0.63}, "mean_basin_volumes_Å3": {"Ca": 12.0, "C": 6.3, "O": 16.4, "N": 12.5, "H": 2.5}}, "ground_state": {"method": "r²SCAN+rVV10", "program": "our DFT code", "energy_above_hull_meV_per_atom": 247, "magnetic_order": "none"}, "run_times": {"this_property": ["Our DFT code, r²SCAN+rVV10 single point with Bader charges (58 atoms, 75 k-points): 34 s on 16 vCPUs (AMD EPYC)."]}}